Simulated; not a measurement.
{"formula": "CdInSbS", "space_group": "R3m", "property": "Raman spectrum", "method": {"name": "harmonic modes at Γ, from force constants by displacements in r²SCAN+rVV10", "program": "The DFT code, with our own scripts for the modes and their symmetries", "known_error": "In our tests on 8 metals, half of 23 measured Raman lines were met within 2.1%, but three were 13 to 15% off."}, "notes": ["Only a few kinds of bond are examined in naming a mode's motion, so it may also stretch others.", "The lines' areas aren't calculated.", "The k-points can move a metal's low modes far: in our tests a denser mesh raised one by half in one metal, and made a large imaginary one real in another.", "The values leave out spin–orbit coupling."], "caution": "Some of these results are doubtful; see the notes after them.", "values": {"lines_allowed_by_symmetry": 6, "strongest_line_cm-1": null, "strongest_line_percent_of_area": null, "strongest_line_efficiency_1e-9_per_cm_per_sr": null, "total_efficiency_1e-9_per_cm_per_sr": null, "lines": [{"frequency_cm-1": 35, "symmetry": "E", "kinetic_energy_and_motion": "Cd 54%, Sb 19%, In 19%"}, {"frequency_cm-1": 130, "symmetry": "A1", "kinetic_energy_and_motion": "Cd 54%, In 39%"}, {"frequency_cm-1": 169, "symmetry": "A1", "kinetic_energy_and_motion": "Sb 67%, Cd 17%, In 15%"}, {"frequency_cm-1": 185, "symmetry": "E", "kinetic_energy_and_motion": "S 82%, Cd 17%; stretches Cd–S"}, {"frequency_cm-1": 195, "symmetry": "E", "kinetic_energy_and_motion": "In 50%, Sb 49%"}, {"frequency_cm-1": 272, "symmetry": "A1", "kinetic_energy_and_motion": "S 84%, In 15%; stretches In–S"}], "optical_modes_by_where_symmetry_allows_them": {"Raman and infrared": "3A1 + 3E"}}, "structure": {"cell": {"a": 4.421, "c": 21.256}, "sites": [["Cd", "3a", 0, 0, 0], ["In", "3a", 0, 0, 0.4879], ["Sb", "3a", 0, 0, 0.869], ["S", "3a", 0, 0, 0.3689]], "relaxed_in": "r²SCAN+rVV10", "starting_structure": "a guess, made by putting other elements into a structure that a learned potential had relaxed, and scaling its cell"}, "ground_state": {"method": "r²SCAN+rVV10", "program": "dft", "energy_above_hull_meV_per_atom": 70, "magnetic_order": "none"}, "notes_on_the_results": {"notes": ["In r²SCAN+rVV10 the crystal has no gap, so any laser would be in resonance.", "A separate calculation of its harmonic spectrum, by frozen waves, found no imaginary mode at its own wavevectors.", "The remaining notes are on the crystal's structure and ground state.", "The ground state's bands, in r²SCAN+rVV10, touch or overlap only slightly, and that functional can close a real gap."]}, "run_times": {"this_property": ["r²SCAN+rVV10 finite-difference Γ-point phonons with their ground state (4 atoms, 2,048 k-points): 1.9 min on 16 vCPUs (AMD EPYC)."]}}